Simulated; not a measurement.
{"formula": "Sr3ZnON2", "space_group": "P4/mmm", "property": "relaxed structure and formation energy", "method": {"name": "r²SCAN", "program": "dft", "known_error": "On compounds other than oxides and halides in our tests, it missed measured formation enthalpies by 0.06 eV per atom and volumes by 1.6% on average. Its competing phases and elements may have used any of our builds. Put on one zero, their energies agreed within 0.13 meV per atom in nine of ten, but about one magnetic run in fifty ended in another state."}, "notes": ["A learned potential took the relaxation's first steps, and DFT finished it. No distortion of lower symmetry was looked for, except any that an order of spins or orbitals brings, so the crystal may be unstable against one.", "The hull is built from a list of measured and predicted phases of these elements, in the same method. Most of those were relaxed by a learned potential and then loosely by DFT, which in a few left the potential's cell as it was.", "A label such as Sr1 counts that element's sites, in the structure's order.", "The formation energy is relative to fcc Sr (ferromagnetic in r²SCAN, unlike the real metal; the moments lower that metal by about 8 meV per Sr atom), hcp Zn, O₂ molecules and N₂ molecules.", "Our list of phases has no other structure of this formula, so none was compared.", "The gap in r²SCAN is typically 20 to 30% too narrow, by our tests."], "values": {"formation_energy_eV_per_atom": -1.358, "energy_above_hull_meV_per_atom": 10, "cohesive_energy_eV_per_atom": 4.11, "band_gap_eV": 1.25, "gap_is_direct": false, "least_direct_gap_eV": 1.38, "density_g_per_cm3": 4.8, "volume_Å3_per_atom": 18.4, "magnetic_order": "none", "dimensions_of_bonding": 3, "is_polar": false, "nearest_neighbours_Å": {"Zn–N": 1.82, "Sr–O": 2.45, "Sr–N": 2.63}, "neighbours": {"Sr1": "2 N at 2.63 Å and 4 O at 2.69 Å [SrN₂O₄ octahedron]", "Sr2": "1 O at 2.45 Å and 4 N at 2.69 Å [SrON₄ square pyramid]", "Zn": "2 N at 1.82 Å (180° apart)", "O": "6 Sr (2 at 2.45 and 4 at 2.69 Å)", "N": "1 Zn at 1.82 Å and 5 Sr (1 at 2.63 and 4 at 2.69 Å)"}, "shortest_distances_of_other_pairs_Å": {"Sr–Zn": 3.35, "Sr–Sr": 3.64, "Zn–Zn": 3.8}, "lowest_mixture_of_other_formulas": [{"formula": "Sr2ZnN2", "space_group": "I4/mmm", "share_of_atoms": 0.714, "formation_energy_eV_per_atom": -0.725, "structure_is_from": "the Materials Project"}, {"formula": "SrO", "space_group": "Fm-3m", "share_of_atoms": 0.286, "formation_energy_eV_per_atom": -2.976, "structure_is_from": "the Materials Project"}], "energy_above_that_mixture_meV_per_atom": 10}, "structure": {"cell": {"a": 3.802, "c": 8.908}, "sites": [["Sr", "1a", 0, 0, 0], ["Sr", "2h", 0.5, 0.5, 0.2751], ["Zn", "1b", 0, 0, 0.5], ["O", "1c", 0.5, 0.5, 0], ["N", "2g", 0, 0, 0.2952]], "relaxed_in": "r²SCAN", "before_relaxation": {"source": "a calculated one, made by putting other elements into a structure from the Materials Project or the Crystallography Open Database and relaxing it with the learned potential PET-OMat", "space_group": "P4/mmm", "cell": {"a": 3.837, "c": 8.972}, "sites": [["Sr", "1a", 0, 0, 0], ["Sr", "2h", 0.5, 0.5, 0.2755], ["Zn", "1b", 0, 0, 0.5], ["O", "1c", 0.5, 0.5, 0], ["N", "2g", 0, 0, 0.294]]}}, "notes_on_the_results": {"notes": ["Through its 4 O and 2 N, Sr1 shares edges with 12 Sr, and corners with 4 Sr (Sr–O–Sr 180°). Through its 1 O and 4 N, Sr2 shares edges with 8 Sr, and corners with 5 Sr (Sr–O/N–Sr 172 to 180°). That count leaves out Zn.", "No moments survive from a start with parallel spins.", "The band gap is indirect, from Z to A. The least direct gap lies at Γ."]}, "run_times": {"relaxation_and_ground_state": ["r²SCAN single point, 2 runs (7 atoms): 10 s (72 k-points, spin-polarised) and 10 s (294 k-points) on 4 vCPUs (AMD EPYC).", "r²SCAN relaxation (7 atoms, 72 k-points, 6 steps): 11 s on 4 vCPUs (AMD EPYC).", "r²SCAN single point with band energies, 3 runs (7 atoms, 72 k-points): from 6 s (bands at 10 k-points) to 8 s (bands at 26 k-points) on 4 vCPUs (AMD EPYC), summing to 22 s.", "Together these used 3.5 vCPU-minutes."]}}